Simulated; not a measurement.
{"formula": "SbAs", "space_group": "C2/m", "property": "electric field gradients and quadrupole couplings", "method": {"name": "r²SCAN+rVV10", "program": "dft", "known_error": "In our tests on 74 crystals, 83 quadrupole couplings of various elements lay typically 10% from the measured ones, and within 25% four times in five, though small ones can be far off."}, "notes": ["The gradients are for atoms at rest. Vzz is the tensor's principal value of largest size. A coupling is the size of eQVzz/h, for the isotope's tabulated quadrupole moment Q (Stone, IAEA, INDC(NDS)-0833, 2021).", "Spin–orbit coupling is left out, which can move the gradients at and beside Sb. In our tests it moved some heavy elements' by next to nothing, and Bi's in Bi₂Se₃ by over half."], "caution": "Some of these results are doubtful; see the notes after them.", "values": {"sites": {"Sb": {"Vzz_1e21_V_per_m2": -17.4, "asymmetry": 0.19, "isotope": "121Sb", "quadrupole_coupling_size_MHz": 228, "highest_NQR_line_MHz": 67.9}, "As": {"Vzz_1e21_V_per_m2": -9.03, "asymmetry": 0.51, "Vzz_axis": "at 59° to its shortest bond (to As)", "isotope": "75As", "quadrupole_coupling_size_MHz": 67.9, "highest_NQR_line_MHz": 35.4}}}, "structure": {"cell": {"a": 11.753, "b": 3.977, "c": 4.683, "beta": 91.81}, "sites": [["Sb", "4i", 0.1198, 0, 0.0861], ["As", "4i", 0.3969, 0, 0.5321]], "relaxed_in": "r²SCAN+rVV10", "starting_structure": "a calculated one from the Alexandria database"}, "ground_state": {"method": "r²SCAN+rVV10", "program": "dft", "energy_above_hull_meV_per_atom": 28, "magnetic_order": "none"}, "notes_on_the_results": {"notes": ["By Löwdin's projections, As's p orbital along the axis of Vzz holds 1.26 electrons, and the two across it 1.05 each on average. These counts move charge from anions to cations, so they compare only between sites with like neighbours, and to about 0.03 electron. In our tests such counts followed large changes of a gradient, but not always those of about 10%.", "At Sb, a coarser mesh of k-points may change the gradient by up to a quarter, or by 0.04 × 10²¹ V/m² where it is small.", "The remaining notes are on the crystal's structure and ground state.", "The crystal lies 28 meV per atom above another structure of this formula, one from the Materials Project in space group R3m."]}, "run_times": {"this_property": ["r²SCAN+rVV10 single point with electric field gradients, 2 runs (4 atoms): 8 s (3,528 k-points) and 20 s (9,600 k-points) on 16 vCPUs (AMD EPYC).", "r²SCAN+rVV10 single point (4 atoms, 1,920 k-points): 8 s on 16 vCPUs (AMD EPYC).", "Together these used 9.6 vCPU-minutes."]}}